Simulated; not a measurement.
{"formula": "Cs3PdF5", "space_group": "P4/mbm", "property": "relaxed structure and formation energy", "method": {"name": "r²SCAN", "program": "dft", "known_error": "On oxides and halides in our tests, it missed measured formation enthalpies by 0.07 eV per atom and volumes by 1% on average. Its competing phases and elements may have used any of our builds. Put on one zero, their energies agreed within 0.13 meV per atom in nine of ten, but about one magnetic run in fifty ended in another state."}, "notes": ["A learned potential took the relaxation's first steps, and DFT finished it. No distortion of lower symmetry was looked for, except any that an order of spins or orbitals brings, so the crystal may be unstable against one.", "The hull is built from a list of measured and predicted phases of these elements, in the same method. Most of those were relaxed by a learned potential and then loosely by DFT, which in a few left the potential's cell as it was.", "In our tests the cohesive energies of 22 transition metals missed by 0.4 eV per atom on average, and a compound carries its elements' errors in proportion.", "A label such as Cs1 counts that element's sites, in the structure's order.", "The formation energy is relative to bcc Cs, fcc Pd (ferromagnetic in r²SCAN, unlike the real metal; the moments lower that metal by about 10 meV per Pd atom) and F₂ molecules.", "Our list of phases has no other structure of this formula, so none was compared.", "The relaxed crystal is itself among the listed phases, one from the Materials Project.", "In our tests on compounds of Rh, Ir, Pd, Pt or Au with oxygen or a halogen, the gap in r²SCAN was typically 30 to 50% narrower than HSE06's, which may itself be too wide."], "structure": {"cell": {"a": 7.87, "c": 6.658}, "sites": [["Cs", "2a", 0, 0, 0], ["Cs", "4h", 0.1762, 0.6762, 0.5], ["Pd", "2d", 0, 0.5, 0], ["F", "2b", 0, 0, 0.5], ["F", "8k", 0.3727, 0.8727, 0.2045]], "relaxed_in": "r²SCAN", "before_relaxation": {"source": "a calculated one from the Materials Project", "space_group": "P4/mbm", "cell": {"a": 7.872, "c": 6.641}, "sites": [["Cs", "2a", 0, 0, 0], ["Cs", "4h", 0.1763, 0.6763, 0.5], ["Pd", "2d", 0, 0.5, 0], ["F", "2b", 0, 0, 0.5], ["F", "8k", 0.3723, 0.8723, 0.2052]]}}, "values": {"formation_energy_eV_per_atom": -2.492, "energy_above_hull_meV_per_atom": 0, "cohesive_energy_eV_per_atom": 3.66, "band_gap_eV": 2.79, "gap_is_direct": true, "least_direct_gap_eV": 2.79, "density_g_per_cm3": 4.83, "volume_Å3_per_atom": 22.91, "magnetic_order": "none", "dimensions_of_bonding": 3, "is_polar": false, "nearest_neighbours_Å": {"Pd–F": 1.97, "Cs–F": 2.9}, "neighbours": {"Cs1": "10 F (2 at 3.33 and 8 at 3.39 Å)", "Cs2": "8 F (2 at 2.90, 2 at 2.94 and 4 at 3.12 Å)", "Pd": "4 F at 1.97 Å [PdF₄ square]", "F1": "6 Cs (4 at 2.90 and 2 at 3.33 Å)", "F2": "1 Pd at 1.97 Å and 5 Cs (1 at 2.94, 2 at 3.12 and 2 at 3.39 Å)"}, "shortest_distances_of_other_pairs_Å": {"Cs–Pd": 3.86, "Cs–Cs": 3.92}, "lowest_mixture_of_other_formulas": [{"formula": "Cs2PdF4", "space_group": "P4/mmm", "share_of_atoms": 0.778, "formation_energy_eV_per_atom": -2.384, "structure_is_from": "OQMD"}, {"formula": "CsF", "space_group": "Fm-3m", "share_of_atoms": 0.222, "formation_energy_eV_per_atom": -2.856, "structure_is_from": "the Materials Project"}], "energy_above_that_mixture_meV_per_atom": -3}, "notes_on_the_results": {"notes": ["No moments survive from a start with parallel spins.", "The band gap is direct, at Γ. The conduction bands are as low at R, to within 0.01 eV."]}, "run_times": {"relaxation_and_ground_state": ["The learned potential PET-MAD, first guess at the structure, which DFT may not use (18 atoms): 17 s on 4 vCPUs (AMD EPYC).", "r²SCAN single point, 2 runs (18 atoms): 15 s (24 k-points, spin-polarised) and 18 s (96 k-points) on 4 vCPUs.", "r²SCAN relaxation (18 atoms, 24 k-points, 5 steps): 19 s on 4 vCPUs (Intel Xeon).", "r²SCAN single point with band energies, 2 runs (18 atoms, 24 k-points): 16 s (bands at 25 k-points) and 16 s (bands at 20 k-points) on 4 vCPUs (AMD EPYC).", "Together these used 6.7 vCPU-minutes."]}}